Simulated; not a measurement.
{"formula": "BaVSe3", "space_group": "P6_3/mmc", "property": "plasma frequency and Fermi velocity", "method": {"name": "r²SCAN", "program": "The DFT code and BoltzTraP2 26.3.1", "known_error": "In our tests on 28 metals, its plasma frequencies missed the measured ones by 13% in the median and were mostly too high, most of all in the magnets Fe and FeSn, at 1.7 and 2.6 times the measured."}, "notes": ["BoltzTraP2 interpolated the bands from 1120 irreducible k-points. The sums over the Fermi surface are at 300 K, without spin–orbit coupling. The plasma frequency is Drude's, unscreened. All electrons are taken to have one mean free path λ, which isn't calculated. Correlations that make electrons heavier are left out.", "These are the figures of the magnetic order that is given, and can change much with that order.", "The remaining notes are on the crystal's structure and ground state.", "A real form can lie above another if it is made at high pressure or temperature. DFT can also misrank two forms, as r²SCAN puts rutile above anatase, and hcp Co above bcc.", "Without a U, r²SCAN can turn an insulating sulfide or selenide with moments into a metal, as r²SCAN did GaV₄S₈ in our tests, though most such metals had no gap in HSE06 either.", "r²SCAN can give a metal moments that are too large, or that the real one lacks, and can choose the wrong order."], "values": {"plasma_frequency_eV": 1.65, "rms_fermi_velocity_1e5_m_per_s": 2.24, "resistivity_times_mean_free_path_1e-16_ohm_m2": 46.9, "lowest_plasma_frequency_eV": 1.64, "highest_plasma_frequency_eV": 1.69, "resistivity_times_mean_free_path_along_best_axis_1e-16_ohm_m2": 37.4, "resistivity_times_mean_free_path_along_worst_axis_1e-16_ohm_m2": 53.8, "spin_polarisation_of_current_percent": 91}, "structure": {"cell": {"a": 6.983, "c": 6.024}, "sites": [["Ba", "2c", "1/3", "2/3", 0.25], ["V", "2a", 0, 0, 0], ["Se", "6h", 0.8333, 0.6666, 0.25]], "relaxed_in": "r²SCAN", "starting_structure": "a measured one from the Crystallography Open Database"}, "ground_state": {"method": "r²SCAN", "program": "dft", "energy_above_hull_meV_per_atom": 21, "magnetic_order": "ferromagnetic"}, "notes_on_the_results": {"notes": ["The plasma frequency is 1.64 eV in the ab plane and 1.69 along c, with a root mean square of 1.65.", "The resistivity times λ is 53.8 × 10⁻¹⁶ Ω m² in the ab plane and 37.4 along c, with a harmonic mean of 46.9.", "The mean plasma frequency is 1.62 eV for the majority spin and 0.34 eV for the minority spin, which add in squares. In these sums the two spins have 0.51 and 0.02 states per eV and atom, with root-mean-square velocities of 2.24 and 2.32 × 10⁵ m/s. With one relaxation time, the current's spin polarisation is 91%, in favour of the majority spin.", "The remaining notes are on the crystal's structure and ground state.", "Another structure of this formula, one from the Materials Project in space group Cmc2_1, lies 15 meV per atom below the crystal."]}, "run_times": {"this_property": ["r²SCAN single point with band energies, 10 runs (10 atoms, 384 k-points, spin-polarised): from 17 s (bands at 40 k-points) to 49 s (bands at 560 k-points) on 16 vCPUs (AMD EPYC), summing to 5.8 min.", "BoltzTraP2, band interpolation and Boltzmann transport, 5 runs (10 atoms): from 5 s (17 bands, 40 irreducible k-points) to 25 s (17 bands, 1,120 irreducible k-points) on 4 vCPUs (AMD EPYC), summing to 50 s.", "Together these used 96 vCPU-minutes."]}}